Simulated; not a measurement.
{"formula": "Ca6Mg3In", "space_group": "P2_1/m", "property": "relaxed structure and formation energy", "method": {"name": "r²SCAN", "program": "dft", "known_error": "On alloys and other crystals with few anions or none in our tests, it missed measured formation enthalpies by 0.05 eV per atom and volumes by 1.5% on average. Its competing phases and elements may have used any of our builds. Put on one zero, their energies agreed within 0.13 meV per atom in nine of ten, but about one magnetic run in fifty ended in another state."}, "notes": ["A learned potential took the relaxation's first steps, and DFT finished it. No distortion of lower symmetry was looked for, except any that an order of spins or orbitals brings, so the crystal may be unstable against one.", "The hull is built from a list of measured and predicted phases of these elements, in the same method. Most of those were relaxed by a learned potential and then loosely by DFT, which in a few left the potential's cell as it was.", "The states at the Fermi level are averaged over about 0.1 eV.", "A label such as Ca1 counts that element's sites, in the structure's order.", "The formation energy is relative to fcc Ca, hcp Mg and tetragonal In.", "Our list of phases has no other structure of this formula, so none was compared."], "structure": {"cell": {"a": 9.819, "b": 5.674, "c": 12.235, "beta": 107.53}, "sites": [["Ca", "2e", 0.027, 0.25, 0.405], ["Ca", "2e", 0.2727, 0.25, 0.9952], ["Ca", "2e", 0.3496, 0.25, 0.3069], ["Ca", "2e", 0.4207, 0.25, 0.6147], ["Ca", "2e", 0.6439, 0.25, 0.1799], ["Ca", "2e", 0.8653, 0.25, 0.8212], ["Mg", "2e", 0.1335, 0.25, 0.7089], ["Mg", "2e", 0.7402, 0.25, 0.5187], ["Mg", "2e", 0.9478, 0.25, 0.1076], ["In", "2e", 0.5705, 0.25, 0.8838]], "relaxed_in": "r²SCAN", "before_relaxation": {"source": "a calculated one from the Alexandria database", "space_group": "P2_1/m", "cell": {"a": 9.776, "b": 5.689, "c": 12.228, "beta": 107.51}, "sites": [["Ca", "2e", 0.0279, 0.25, 0.4066], ["Ca", "2e", 0.2693, 0.25, 0.9958], ["Ca", "2e", 0.3495, 0.25, 0.3085], ["Ca", "2e", 0.4195, 0.25, 0.6153], ["Ca", "2e", 0.6464, 0.25, 0.1833], ["Ca", "2e", 0.8626, 0.25, 0.822], ["Mg", "2e", 0.1321, 0.25, 0.7099], ["Mg", "2e", 0.7387, 0.25, 0.5199], ["Mg", "2e", 0.9505, 0.25, 0.1095], ["In", "2e", 0.5658, 0.25, 0.8864]]}}, "values": {"formation_energy_eV_per_atom": -0.162, "energy_above_hull_meV_per_atom": 52, "cohesive_energy_eV_per_atom": 2.17, "band_gap_eV": 0.0, "states_at_fermi_level_per_eV_per_atom": 0.71, "unenhanced_sommerfeld_coefficient_mJ_per_K2_per_mol_of_atoms": 1.68, "density_g_per_cm3": 2.19, "volume_Å3_per_atom": 32.5, "magnetic_order": "none", "dimensions_of_bonding": 3, "is_polar": false, "nearest_neighbours_Å": {"Ca–In": 3.18, "Ca–Mg": 3.32, "Ca–Ca": 3.57}, "neighbours": {"Ca1": "7 Mg at 3.34 to 3.59 Å and 5 Ca (1 at 3.71, 2 at 3.80 and 2 at 3.94 Å)", "Ca2": "3 In (2 at 3.35 and 1 at 3.58 Å), 4 Mg (1 at 3.35, 2 at 3.56 and 1 at 3.84 Å) and 5 Ca (2 at 3.66, 2 at 3.79 and 1 at 3.92 Å)", "Ca3": "8 Ca at 3.57 to 3.71 Å, 4 Mg (2 at 3.81, 1 at 3.93 and 1 at 3.96 Å) and 2 In at 3.90 Å", "Ca4": "1 In at 3.18 Å, 4 Mg (1 at 3.35, 2 at 3.41 and 1 at 3.67 Å) and 6 Ca at 3.57 to 3.97 Å", "Ca5": "4 Mg (1 at 3.36, 2 at 3.59 and 1 at 3.96 Å), 3 In (1 at 3.47 and 2 at 3.48 Å) and 7 Ca at 3.66 to 3.97 Å", "Ca6": "1 In at 3.21 Å, 5 Mg (1 at 3.32, 3 at 3.35 and 1 at 3.53 Å) and 3 Ca (2 at 3.60 and 1 at 3.92 Å)", "Mg1": "8 Ca at 3.32 to 3.59 Å", "Mg2": "11 Ca at 3.41 to 3.96 Å and 1 Mg at 3.86 Å", "Mg3": "9 Ca at 3.35 to 3.96 Å, 2 Mg at 3.85 Å and 1 In at 3.89 Å", "In": "10 Ca at 3.18 to 3.90 Å and 1 Mg at 3.89 Å"}, "lowest_mixture_of_other_formulas": [{"formula": "CaMg2", "space_group": "P6_3/mmc", "share_of_atoms": 0.45, "formation_energy_eV_per_atom": -0.131, "structure_is_from": "the Materials Project"}, {"formula": "Ca8In3", "space_group": "P-1", "share_of_atoms": 0.367, "formation_energy_eV_per_atom": -0.423, "structure_is_from": "the Materials Project"}, {"formula": "Ca", "share_of_atoms": 0.183}], "energy_above_that_mixture_meV_per_atom": 52}, "notes_on_the_results": {"notes": ["No moments survive from a start with parallel spins."]}, "run_times": {"relaxation_and_ground_state": ["The learned potential PET-MAD, first guess at the structure, which DFT may not use (20 atoms): 19 s on 4 vCPUs (AMD EPYC).", "r²SCAN single point (20 atoms, 18 k-points, spin-polarised): 68 s on 4 vCPUs (Intel Xeon).", "r²SCAN single point, 3 runs (20 atoms): from 10 s (48 k-points, light settings) to 27 s (144 k-points) on 16 vCPUs (Intel Xeon), summing to 54 s.", "r²SCAN relaxation (20 atoms, 60 k-points, 5 steps): 37 s on 16 vCPUs (Intel Xeon).", "r²SCAN single point with band energies (20 atoms, 72 k-points, bands at 119 k-points): 79 s on 16 vCPUs (Intel Xeon).", "Together these used 51 vCPU-minutes."]}}